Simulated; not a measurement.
{"formula": "Ba2Pd6SnGe", "space_group": "C2/m", "property": "relaxed structure and formation energy", "method": {"name": "r²SCAN", "program": "dft", "known_error": "On alloys and other crystals with few anions or none in our tests, it missed measured formation enthalpies by 0.05 eV per atom and volumes by 1.5% on average. Its competing phases and elements may have used any of our builds. Put on one zero, their energies agreed within 0.13 meV per atom in nine of ten, but about one magnetic run in fifty ended in another state."}, "notes": ["A learned potential took the relaxation's first steps, and DFT finished it. No distortion of lower symmetry was looked for, except any that an order of spins or orbitals brings, so the crystal may be unstable against one.", "The values with spin–orbit coupling rest on a further run, with no atom moved. All the others leave it out.", "The hull is built from a list of measured and predicted phases of these elements, in the same method. Most of those were relaxed by a learned potential and then loosely by DFT, which in a few left the potential's cell as it was.", "In our tests the cohesive energies of 22 transition metals missed by 0.4 eV per atom on average, and a compound carries its elements' errors in proportion.", "The states at the Fermi level are averaged over about 0.1 eV.", "A label such as Pd1 counts that element's sites, in the structure's order.", "Our list of phases has no other structure of this formula, so none was compared.", "r²SCAN puts grey tin, the reference for Sn, about 0.1 eV per atom too far below white tin, the metal (against the real difference in Mehl et al., arXiv:2010.07168). So a metal's formation energy can be about 0.1 eV too high for each Sn atom, as our fit to measured intermetallics also finds, with a wide scatter. That changes its energy above the hull only where elemental Sn is a competing phase."], "structure": {"cell": {"a": 12.344, "b": 5.759, "c": 8.411, "beta": 129.86}, "sites": [["Ba", "4i", 0.2475, 0, 0.7953], ["Pd", "4i", 0.2529, 0, 0.379], ["Pd", "8j", 0.0308, 0.2513, 0.2907], ["Sn", "2a", 0, 0, 0], ["Ge", "2d", 0, 0.5, 0.5]], "relaxed_in": "r²SCAN", "before_relaxation": {"source": "a calculated one from the Alexandria database", "space_group": "C2/m", "cell": {"a": 12.453, "b": 5.834, "c": 8.464, "beta": 129.83}, "sites": [["Ba", "4i", 0.249, 0, 0.7956], ["Pd", "4i", 0.2527, 0, 0.3798], ["Pd", "8j", 0.0299, 0.251, 0.2902], ["Sn", "2a", 0, 0, 0], ["Ge", "2d", 0, 0.5, 0.5]]}}, "values": {"formation_energy_eV_per_atom": -0.643, "energy_above_hull_meV_per_atom": 31, "cohesive_energy_eV_per_atom": 4.22, "band_gap_eV": 0.0, "states_at_fermi_level_per_eV_per_atom": 0.42, "unenhanced_sommerfeld_coefficient_mJ_per_K2_per_mol_of_atoms": 1.0, "density_g_per_cm3": 7.99, "volume_Å3_per_atom": 22.95, "magnetic_order": "none", "formation_energy_with_spin_orbit_eV_per_atom": -0.639, "band_gap_with_spin_orbit_eV": 0.0, "states_at_fermi_level_with_spin_orbit_per_eV_per_atom": 0.43, "dimensions_of_bonding": 3, "is_polar": false, "nearest_neighbours_Å": {"Pd–Ge": 2.48, "Pd–Sn": 2.65, "Ba–Pd": 3.23}, "neighbours": {"Ba": "11 Pd at 3.23 to 3.60 Å, 2 Ge at 3.75 Å and 2 Sn at 3.75 Å [1 more Sn at 4.36 Å]", "Pd1": "1 Ge at 2.52 Å, 1 Sn at 2.67 Å, 4 Pd (2 at 2.72 and 2 at 2.75 Å) and 3 Ba (2 at 3.23 and 1 at 3.54 Å)", "Pd2": "1 Ge at 2.48 Å, 1 Sn at 2.65 Å, 4 Pd at 2.72 to 2.89 Å and 4 Ba at 3.35 to 3.60 Å", "Sn": "6 Pd (4 at 2.65 and 2 at 2.67 Å) and 4 Ba at 3.75 Å [2 more Ba at 4.36 Å]", "Ge": "6 Pd (4 at 2.48 and 2 at 2.52 Å)"}, "lowest_mixture_of_other_formulas": [{"formula": "BaPd3Ge", "space_group": "I4_1md", "share_of_atoms": 0.5, "formation_energy_eV_per_atom": -0.681, "structure_is_by_analogy": true}, {"formula": "BaPd2Sn", "space_group": "Pmmn", "share_of_atoms": 0.267, "formation_energy_eV_per_atom": -0.755, "structure_is_from": "Alexandria"}, {"formula": "Pd3Sn", "space_group": "Pm-3m", "share_of_atoms": 0.133, "formation_energy_eV_per_atom": -0.5, "structure_is_from": "the Materials Project"}, {"formula": "BaPd2", "space_group": "Fd-3m", "share_of_atoms": 0.1, "formation_energy_eV_per_atom": -0.648, "structure_is_from": "the Materials Project"}], "energy_above_that_mixture_meV_per_atom": 31}, "notes_on_the_results": {"notes": ["The formation energy is relative to bcc Ba, fcc Pd (ferromagnetic in r²SCAN, unlike the real metal; the moments lower that metal by about 10 meV per Pd atom), grey Sn and diamond Ge.", "No lower state came from starting with parallel spins."]}, "run_times": {"relaxation_and_ground_state": ["The learned potential PET-MAD, first guess at the structure, which DFT may not use (10 atoms): 13 s on 4 vCPUs (AMD EPYC).", "r²SCAN single point, 2 runs (10 atoms): 15 s (144 k-points, light settings) and 17 s (45 k-points, spin-polarised) on 4 vCPUs (AMD EPYC).", "r²SCAN single point, 3 runs (10 atoms): from 8 s (144 k-points, spin-polarised, light settings) to 14 s (384 k-points) on 16 vCPUs (AMD EPYC), summing to 30 s.", "r²SCAN relaxation (10 atoms, 180 k-points, 5 steps): 14 s on 16 vCPUs (AMD EPYC).", "r²SCAN single point with band energies (10 atoms, 200 k-points, bands at 300 k-points): 17 s on 16 vCPUs (AMD EPYC).", "r²SCAN single point with density of states (10 atoms, 75 k-points, 600-point k-mesh for the density of states): 15 s on 16 vCPUs (AMD EPYC).", "r²SCAN+SOC single point with density of states (10 atoms, 75 k-points, 600-point k-mesh for the density of states): 47 s on 16 vCPUs (AMD EPYC).", "Together these used 36 vCPU-minutes."]}}